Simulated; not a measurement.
{"formula": "Sr2Zn3As2O2", "space_group": "I4/mmm", "property": "infrared spectrum", "method": {"name": "r²SCAN, from the harmonic vibrations at Γ and the Born charges", "program": "dft", "known_error": "In our tests of r²SCAN on 200 measured infrared and Raman lines of 41 crystals, half of the frequencies were within 1.6% and nine in ten within 7%, soft ones worst, but no intensity was compared with a measurement."}, "notes": ["By symmetry, the optical modes are 2A1g + B1g + 3Eg, seen in Raman spectra alone; 4A2u + 5Eu, seen in infrared spectra alone; and B2u, seen in neither.", "Only a few kinds of bond are examined in naming a mode's motion, so it may also stretch others.", "The lines are at their harmonic, transverse frequencies. Stability away from Γ wasn't calculated. Intensities are areas, averaged over directions and for a mole of the formula as it's written. A relative one has the largest as 100, and is null where symmetry forbids the line. Brackets give the direction of the field that is absorbed. Only the main shares of the kinetic energy are given.", "The remaining notes are on the crystal's structure and ground state.", "The gap of an oxide of Zn, Cd, In or tetravalent Sn in r²SCAN is often half the real one."], "structure": {"cell": {"a": 4.081, "c": 18.977}, "sites": [["Sr", "4e", 0, 0, 0.4153], ["Zn", "2a", 0, 0, 0], ["Zn", "4d", 0, 0.5, 0.25], ["As", "4e", 0, 0, 0.1693], ["O", "4c", 0, 0.5, 0]], "relaxed_in": "r²SCAN", "starting_structure": "a calculated one from the Materials Project"}, "values": {"infrared_active_lines": 9, "strongest_line_cm-1": 276, "its_intensity_km_per_mol": 1593, "total_intensity_km_per_mol": 4802, "highest_polar_longitudinal_frequency_cm-1": 491, "lines": [{"frequency_cm-1": 58, "symmetry": "A2u (∥ c)", "relative_intensity": 11, "raman_active": false, "kinetic_energy": "Zn 69%, As 23%"}, {"frequency_cm-1": 74, "symmetry": "Eu (⊥ c)", "relative_intensity": 0, "raman_active": false, "kinetic_energy": "Zn 55%, Sr 27%"}, {"frequency_cm-1": 79, "symmetry": "Eg", "relative_intensity": null, "raman_active": true, "kinetic_energy": "As 46%, Sr 32%, Zn 22%"}, {"frequency_cm-1": 113, "symmetry": "Eg", "relative_intensity": null, "raman_active": true, "kinetic_energy": "Sr 66%, Zn 21%"}, {"frequency_cm-1": 122, "symmetry": "A2u (∥ c)", "relative_intensity": 4, "raman_active": false, "kinetic_energy": "Sr 58%, Zn 32%"}, {"frequency_cm-1": 129, "symmetry": "B1g", "relative_intensity": null, "raman_active": true, "kinetic_energy": "Zn 100%"}, {"frequency_cm-1": 158, "symmetry": "Eu (⊥ c)", "relative_intensity": 35, "raman_active": false, "kinetic_energy": "As 54%, Zn 44%"}, {"frequency_cm-1": 165, "symmetry": "Eu (⊥ c)", "relative_intensity": 28, "raman_active": false, "kinetic_energy": "Zn 47%, Sr 39%"}, {"frequency_cm-1": 182, "symmetry": "A1g", "relative_intensity": null, "raman_active": true, "kinetic_energy": "As 54%, Sr 46%"}, {"frequency_cm-1": 187, "symmetry": "B2u", "relative_intensity": null, "raman_active": false, "kinetic_energy": "O 100%"}, {"frequency_cm-1": 187, "symmetry": "Eg", "relative_intensity": null, "raman_active": true, "kinetic_energy": "Zn 57%, As 41%"}, {"frequency_cm-1": 204, "symmetry": "A1g", "relative_intensity": null, "raman_active": true, "kinetic_energy": "Sr 54%, As 46%"}, {"frequency_cm-1": 218, "symmetry": "A2u (∥ c)", "relative_intensity": 27, "raman_active": false, "kinetic_energy": "Zn 57%, As 31%"}, {"frequency_cm-1": 276, "symmetry": "Eu (⊥ c)", "relative_intensity": 100, "raman_active": false, "kinetic_energy": "O 84%"}, {"frequency_cm-1": 329, "symmetry": "A2u (∥ c)", "relative_intensity": 70, "raman_active": false, "kinetic_energy": "O 82%"}, {"frequency_cm-1": 480, "symmetry": "Eu (⊥ c)", "relative_intensity": 26, "raman_active": false, "kinetic_energy": "O 96%", "motion": "stretches Zn–O"}]}, "ground_state": {"method": "r²SCAN", "program": "dft", "energy_above_hull_meV_per_atom": 0, "magnetic_order": "none"}, "notes_on_the_results": {"notes": ["The Born charges, as means over directions and each element's atoms, are 2.81 for Sr, 1.91 for Zn, −2.79 for As and −2.88 for O. A line's dipole needn't follow from the mean Born charges, since their principal values run from 0.61 to 2.87 for Zn and from −3.13 to −2.12 for As."]}, "run_times": {"this_property": ["r²SCAN DFPT Γ-point phonons, permittivity and Born charges with their ground state (9 atoms, 144 k-points, 576-point k-mesh for the density and further k-points of its own for the field's response): 2.3 min on 4 vCPUs (Intel Xeon 6975P-C)."]}}